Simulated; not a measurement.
{"formula": "RbK2PbCl5", "space_group": "Immm", "property": "refractive index and optical absorption", "method": {"name": "r²SCAN with spin–orbit coupling, by independent particles, with the shift that would give HSE06's gap without the coupling, and without excitons, local fields or phonons", "program": "dft", "known_error": "In our tests it missed 15 measured gaps of compounds of Tl, Pb or Bi by 0.4 eV on average, mostly too low, and eight refractive indices were 4% too high."}, "notes": ["Each transition is smeared by 0.1 eV, which limits how well an onset is placed.", "In our tests on five halides of Tl or Pb, HSE06's gap with the coupling was 0.4 to 1.0 eV narrower than the measured one.", "The remaining notes are on the crystal's structure and ground state.", "Without spin–orbit coupling, the gap in r²SCAN+rVV10 of a halide of Tl or Pb is typically about 10% too narrow.", "With spin–orbit coupling a gap in r²SCAN+rVV10 is usually too narrow, so it needn't be nearer the real one than the gap without."], "values": {"refractive_index_at_long_wavelengths": 1.72, "electronic_permittivity": 2.96, "refractive_index_at_589_nm": 1.78, "refractive_index_at_589_nm_by_polarisation": {"along a": 1.87, "along b": 1.72, "along c": 1.75}, "birefringence_at_long_wavelengths": 0.097, "birefringence_at_589_nm": 0.151, "abbe_number": 13, "onset_of_direct_absorption_at_1_per_μm_eV": 3.33, "onset_above_band_gap_eV": 0.08, "onset_of_direct_absorption_at_10_per_μm_eV": 3.33, "direct_absorption_at_589_nm_per_μm": 0, "efficiency_of_an_ideal_solar_cell_0.5_μm_thick_by_direct_absorption_percent": 2.1}, "structure": {"cell": {"a": 5.433, "b": 7.537, "c": 15.251}, "sites": [["Rb", "2a", 0, 0, 0], ["K", "4j", 0.5, 0, 0.2958], ["Pb", "2c", 0.5, 0.5, 0], ["Cl", "2d", 0.5, 0, 0.5], ["Cl", "8l", 0, 0.2544, 0.3621]], "relaxed_in": "r²SCAN+rVV10", "starting_structure": "a calculated one from the Alexandria database"}, "ground_state": {"method": "r²SCAN+rVV10", "program": "dft", "energy_above_hull_meV_per_atom": 99, "magnetic_order": "none"}, "notes_on_the_results": {"notes": ["Every transition is moved up by 0.41 eV, which without the coupling would make the least direct gap 4.07 eV, as in HSE06. The coupling narrows r²SCAN's least direct gap by 0.74 eV, to 2.91 eV, which the shift makes 3.33 eV. It narrows r²SCAN's band gap by 0.73 eV, and the same change turns the 3.98 eV in HSE06 into 3.25 eV.", "All polarisations reach 1 per μm together, at 3.33 eV.", "Up to 10 eV, the mean ε₂, smoothed by 0.1 eV, has peaks of 1.8 at 3.5 eV, 2.2 at 5.4 eV and 2.7 at 7.1 eV.", "Without the coupling, by the same functional and shift, absorption would reach 1 per μm at 4.07 eV, which is 0.09 eV above its band gap of 3.98 eV; the spread between polarisations would be 0.81 eV; the index at 589 nm would be 1.74; the Abbe number would be 20.6; a film's efficiency would be 0.0%."]}, "run_times": {"this_property": ["r²SCAN single point, 2 runs (9 atoms): 14 s (36 k-points) and 25 s (135 k-points) on 4 vCPUs (Intel Xeon).", "r²SCAN single point with band energies, 3 runs (9 atoms, 36 k-points): from 26 s (bands at 45 k-points) to 28 s (bands at 41 k-points) on 4 vCPUs (Intel Xeon), summing to 81 s.", "HSE06 single point with band energies (9 atoms, 16 k-points, bands at 2 k-points): 5 s on 16 vCPUs (AMD EPYC).", "r²SCAN+SOC single point with band energies (9 atoms, 36 k-points, with a search for the band edges over many further k-points): 10 s on 16 vCPUs (Intel Xeon).", "r²SCAN+SOC single point with independent-particle optics (9 atoms, 135 k-points, 3,645-point k-mesh for the optics, 184 bands): 11 min on 16 vCPUs (Intel Xeon).", "r²SCAN single point with independent-particle optics (9 atoms, 135 k-points, 3,645-point k-mesh for the optics, 92 bands): 69 s on 16 vCPUs (Intel Xeon).", "r²SCAN single point with independent-particle optics (9 atoms, 72 k-points, 36-point k-mesh for the optics, 92 bands, k·p interpolation between the k-points): 58 s on 4 vCPUs (Intel Xeon).", "Together these used 3.5 vCPU-hours."]}}